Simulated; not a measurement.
{"formula": "BiNiSbO6", "space_group": "P4_2nm", "property": "infrared spectrum", "method": {"name": "r²SCAN+U (U = 2.4 eV on Ni), from the harmonic vibrations at Γ and the Born charges, with those charges from Berry phases, and with the electronic permittivity in PBEsol+U (U = 6.2 eV on Ni)", "program": "dft", "known_error": "In our tests of r²SCAN on 200 measured infrared and Raman lines of 41 crystals, half of the frequencies were within 1.6% and nine in ten within 7%, soft ones worst, but no intensity was compared with a measurement; none of those tests was on a magnet."}, "notes": ["By symmetry, the optical modes are 3B1 + 9B2, seen in Raman spectra alone; 8A1 + 14E, seen in both Raman and infrared spectra; and 3A2, seen in neither.", "Only a few kinds of bond are examined in naming a mode's motion, so it may also stretch others.", "The magnetic order has less symmetry than the atoms, and the modes are averaged over its domains, so any splitting that it causes is left out.", "The lines are at their harmonic, transverse frequencies. Stability away from Γ wasn't calculated. Intensities are areas, averaged over directions and for a mole of the formula as it's written. A relative one has the largest as 100, and is null where symmetry forbids the line. Brackets give the direction of the field that is absorbed. Only the main shares of the kinetic energy are given.", "The values leave out spin–orbit coupling.", "The remaining notes are on the crystal's structure and ground state.", "In our tests on oxides of divalent Mn or Ni, the gap in r²SCAN with a U was mostly too narrow, by up to 1.8 eV.", "r²SCAN+U can choose the wrong magnetic order, or give one to a crystal that really has none."], "caution": "Some of these results are doubtful; see the notes after them.", "structure": {"cell": {"a": 4.747, "c": 9.491}, "sites": [["Bi", "2a", 0, 0, 0], ["Ni", "2a", 0, 0, 0.3317], ["Sb", "2a", 0, 0, 0.6653], ["O", "4c", 0.1871, 0.1871, 0.5035], ["O", "4c", 0.1943, 0.1943, 0.8246], ["O", "4c", 0.2021, 0.2021, 0.1684]], "relaxed_in": "r²SCAN+U (U = 2.4 eV on Ni)", "starting_structure": "a calculated one from the Alexandria database"}, "values": {"infrared_active_lines": 22, "strongest_line_cm-1": null}, "ground_state": {"method": "r²SCAN+U", "program": "dft", "energy_above_hull_meV_per_atom": 17, "magnetic_order": "antiferromagnetic"}, "notes_on_the_results": {"notes": ["HSE06 gave no electronic permittivity. The response to a field didn't converge with the k-points of our usual mesh, and no finer one was run. So PBEsol stood in for HSE06, with a U of 6.2 eV on Ni. In our tests PBEsol+U's value was 8 to 34% above HSE06's in seven magnets, and 81% in one with a narrow gap, so it doesn't compare well with another crystal's in HSE06. In PBEsol+U the least direct gap is only 0.12 eV, under our limit of 0.3 eV, below which the response to a field may not be converged. So the spectrum's numbers are only as calculated, and none but the number of lines counts as a value.", "The second strongest line, at 443 cm⁻¹, is 91% as strong as the strongest, so a small error could make them change places.", "The Born charges, as means over directions and each element's atoms, are 4.96 for Bi, 2.06 for Ni, 5.12 for Sb and −2.02 for O. A line's dipole needn't follow from the mean Born charges, since their principal values run from 1.56 to 2.40 for Ni and from −3.17 to −1.22 for O.", "The remaining notes are on the crystal's structure and ground state.", "The ground state's band edges weren't searched for again with spin–orbit coupling, so its gap with that may be too wide."]}, "run_times": {"this_property": ["r²SCAN+U finite-difference Γ-point phonons with their ground state (36 atoms, 90 k-points, spin-polarised): 1.9 h on 16 vCPUs (AMD EPYC).", "r²SCAN+U single point with Berry-phase polarisation, 55 runs (36 atoms, 128 k-points, spin-polarised): 89 s to 3.2 min each on 16 vCPUs, summing to 2.0 h.", "HSE06 single point (36 atoms, 24 k-points, spin-polarised): 2.7 min on 16 vCPUs (AMD EPYC).", "HSE06 DFPT permittivity and Born charges with their ground state (36 atoms, 24 k-points, spin-polarised): 1.8 h on 32 vCPUs (AMD EPYC).", "PBEsol+U single point, 2 runs (36 atoms, 24 k-points, spin-polarised): 29 to 42 s each on 4 vCPUs (AMD EPYC).", "PBEsol+U single point (36 atoms, 90 k-points, spin-polarised): 32 s on 16 vCPUs (AMD EPYC).", "PBEsol+U search for the lowest filling of the orbitals (36 atoms, 12 k-points, spin-polarised, light settings): 40 s on 4 vCPUs (AMD EPYC).", "PBEsol+U single point with band energies, 2 runs (36 atoms, 90 k-points, spin-polarised): 48 s (bands at 5 k-points) and 2.1 min (bands at 86 k-points) on 16 vCPUs (AMD EPYC).", "PBEsol+U DFPT permittivity and Born charges with their ground state (36 atoms, 90 k-points, further k-points of its own for the field's response, spin-polarised): 22 min on 16 vCPUs (AMD EPYC).", "Together these used 129 vCPU-hours."]}}